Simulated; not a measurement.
{"formula": "Rb2GeTeSeS", "space_group": "C2/m", "property": "orbital make-up of the electronic states", "method": {"name": "r²SCAN+rVV10, with Löwdin's projections of the states", "program": "our DFT code", "known_error": "In our tests on 61 crystals, our DFT code and VASP agreed within 0.05 eV on a centre and 1 point on a share nine times in ten, but another choice of orbitals often changes a share by 10 to 60% of itself, and typically moves a centre by 0.1 eV, or by 0.3 for an early metal's d and 0.7 for a metal's p."}, "notes": ["Our DFT code projects the states on free atoms' orbitals, made orthogonal by Löwdin's method, and our own script averages over energy, so counts and shares are approximate.", "A shell's centre is the mean energy of the middle 80% of its filled states, over all its element's atoms, and its marks are the means around their 10% and 90% points. Its count includes its share of the bonds, so a formally empty shell has one too.", "Energies are from the valence-band top, and states are counted down to −17 eV. A shell may have gaps between its marks, so its centre is a mean and needn't be a level. Weight in a distant band can pull a mark far out, and the centre too.", "The shares of the highest filled and the lowest empty state are means over any states that are degenerate with them. Those within 0.3 eV can differ, since a flatter band nearby can outweigh that state.", "The rest of the states lies in shells that aren't named, such as most elements' outer s, or in no orbital, as between the atoms. Most metals' empty p shells aren't projected on, so their neighbours' counts and shares take in part of that weight.", "These states are calculated without spin–orbit coupling, which would split Rb 4p, Se 4p and Te 5p.", "The remaining notes are on the crystal's structure and ground state.", "The gap in r²SCAN+rVV10 is typically 20 to 30% too narrow, by our tests."], "structure": {"cell": {"a": 13.992, "b": 7.15, "c": 10.221, "beta": 125.81}, "sites": [["Rb", "4i", 0.0778, 0, 0.3575], ["Rb", "4i", 0.2715, 0, 0.1523], ["Ge", "4i", 0.3866, 0, 0.8211], ["Te", "4i", 0.4035, 0, 0.5887], ["Se", "4i", 0.2031, 0, 0.7689], ["S", "4g", 0, 0.263, 0]], "relaxed_in": "r²SCAN+rVV10", "starting_structure": "a calculated one from the Open Quantum Materials Database"}, "values": {"filled_shells": {"Rb 4p": {"electrons_per_atom": 6.0, "centre_eV": -10.64, "lower_mark_eV": -10.9, "upper_mark_eV": -10.4}, "Ge 4s": {"electrons_per_atom": 1.3, "centre_eV": -9.45, "lower_mark_eV": -14.4, "upper_mark_eV": -6.3}, "Ge 4p": {"electrons_per_atom": 2.3, "centre_eV": null, "lower_mark_eV": null, "upper_mark_eV": -2.4}, "Te 5s": {"electrons_per_atom": 1.8, "centre_eV": -9.74, "lower_mark_eV": -11.0, "upper_mark_eV": -6.2}, "Te 5p": {"electrons_per_atom": 4.7, "centre_eV": -0.96, "lower_mark_eV": -3.5, "upper_mark_eV": -0.3}, "Se 4p": {"electrons_per_atom": 4.9, "centre_eV": -1.4, "lower_mark_eV": -4.1, "upper_mark_eV": -0.5}, "S 3p": {"electrons_per_atom": 4.7, "centre_eV": -2.74, "lower_mark_eV": -5.9, "upper_mark_eV": -0.9}}, "shares_within_0.3_eV_of_the_valence_band_top_percent": {"Te 5p": 76, "Se 4p": 14, "S 3p": 7, "Ge 4p": 1, "the rest": 3}, "shares_within_0.3_eV_of_the_conduction_band_bottom_percent": {"Ge 4s": 29, "S 3p": 23, "Te 5p": 16, "Se 4p": 10, "Ge 4p": 6, "the rest": 15}, "shares_of_the_highest_filled_state_percent": {"Te 5p": 90, "S 3p": 8, "Ge 4p": 1, "the rest": 2}, "shares_of_the_lowest_empty_state_percent": {"Ge 4s": 29, "S 3p": 24, "Te 5p": 11, "Se 4p": 8, "Ge 4p": 7, "the rest": 20}}, "ground_state": {"method": "r²SCAN+rVV10", "program": "our DFT code", "energy_above_hull_meV_per_atom": 8, "magnetic_order": "none"}, "notes_on_the_results": {"notes": ["Part of Ge 4p lies far down, among the s bands, which pull its lower mark down to −12.6 eV, and can pull its centre too, which comes out at −5.44 eV, so neither is given as a value.", "The highest energy at which Rb 4p holds most of the states is −10.43 eV, and the next band begins 0.05 eV above that.", "The remaining notes are on the crystal's structure and ground state.", "The crystal's relaxation began in space group P-1 with 12 atoms in the primitive cell, and ended within 0.03 Å of the higher symmetry of space group C2/m."]}, "run_times": {"this_property": ["Our DFT code, r²SCAN+rVV10 single point with density of states (12 atoms, 60 k-points, 560-point k-mesh for the density of states): 67 s on 16 vCPUs (Intel Xeon)."]}}